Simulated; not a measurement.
{"step": "As–H → bare As + H in a nearby bond", "site": "a dangling bond on As, backed by two Ga and one In", "place": "1.1 Å into the In₀.₅Ga₀.₅As from interface 2, the lower (110) face of In₀.₅Ga₀.₅As under Al₂O₃", "stack": "Al₂O₃ on In₀.₅Ga₀.₅As(110)", "series": ["H that leaves one passivated site, to end in a nearby bond (at H120, a dangling bond on As, backed by two Ga and one In) in a stack of Al₂O₃ on In₀.₅Ga₀.₅As(110), by the charge", "the step X–H → bare X + H in a nearby bond (X is the site's own atom), at the dangling bonds in a stack of Al₂O₃ on In₀.₅Ga₀.₅As(110)"], "model": "The clean cell has 262 atoms and is 11.8 × 12.5 Å in the plane. It repeats 18 Å of In₀.₅Ga₀.₅As and 12 Å of amorphous Al₂O₃, with no vacuum. The cell is a periodic stack of 18 Å of In₀.₅Ga₀.₅As(110), at its own r²SCAN lattice in the plane, and 12 Å of amorphous Al₂O₃, of about 3.2 g/cm³. The alloy is ordered, with In and Ga in alternate (110) planes, and Ga in the outer ones. The channel's two faces have 8 Ga–O, 4 As–Al, 2 Ga–H and 2 As–H bonds. The film has just enough oxygen to close every shell. The learned potentials NEP89 and PET-MAD melted the film and cooled it over about 110 ps, with restraints that kept the faces' chosen bonds, the layers and a small dipole, and kept it from crystallising. It was chosen from several such quenches for a clean gap and a weak field in the channel, in r²SCAN. r²SCAN made and undid 12 defects in it, to let it settle, and relaxed its atoms and its period. A real interface has many local structures, and this is only one model. Its faces' As was allowed to bond to the film's metal but not to O, which sets a large dipole. Six As and two Ga atoms there are threefold. In HSE06 the film's bands, and probably its defects' levels with them, lie 1.5 eV lower against the channel than on a cation-terminated (001) face, and the barrier for electrons is 1.2 eV in place of 2.8. Measured barriers are nearer the latter.", "method": "Plane-wave PAW DFT in our DFT code, with waves that fade out about a cutoff of 510 eV and end at 561, the one k-point (¼, ¼, ¼) and 0.01 eV of Gaussian smearing. A model of springs sketched routes for this step, with its possible partners and the sides from which they meet. A learned potential followed those, and proposed 4 routes. The meta-GGA r²SCAN took a single point at each one's top, and relaxed the ends of each, with all atoms free in a fixed lattice. It ran a climbing-image nudged elastic band of five inner images on 2 of them, and the one with about the lowest top is given, with a preference for the named bonds and for low ends. The screened hybrid HSE06 then relaxed that route's ends and band again. The values in the double range-separated hybrid HISS are single points on HSE06's structures. The values in the GGA RPBE are single points on r²SCAN's structures. The periodic images of each stage's fitted dipole are removed by this study's own model of layered dielectrics. Every functional's start, top and end were solved with a search for lower electronic states. This is one step at one site of one model, and another mechanism can be lower. The energies have no vibrations, tunnelling or temperature.", "known_errors": "Against 10 measured activation energies of H₂'s reaction with dangling bonds and of the H's loss, with zero-point terms, HSE06 was 0.35 eV off on average (16% of their size). That missed our marks, but beat predicting no change between like cases. The others' mean misses were: HISS 0.36 eV (17%), r²SCAN 0.39 eV (18%). At the Si and Ge of a channel, its barriers counted from H₂ in the gas were on average 0.33 eV too low (21%), and its energies to free an H atom 0.48 eV too high (18%). Some of the measured barriers count from H₂ dissolved in the oxide, which could move that first error by 0.1 eV (6%) either way. Those are all in Si, SiGe, SiC or SiO₂, and no other material's, passivant's or step's energy was checked. In 162 cases drawn at random, a wider search from another seed found a top over 0.1 eV lower in r²SCAN for 11, by up to 1.05 eV (65% of its barrier). In 124 cases, VASP's r²SCAN barrier on the same structures differed by 0.01 eV on average (0.9%).", "notes": ["In HSE06 H263 ends on As31 alone, and not midway in a bond.", "In r²SCAN another route's end, with the products placed otherwise, lies 0.63 eV under this one's, so the barrier from there is that much higher.", "The two paths differ in whether Al127–O196 and In19–H263 change, so some of the functionals' spread may come from that."], "conventions": "The reaction energy is the end's less the start's. Each is this route's own local minimum, with the reactants or the products side by side, and their lowest form can lie well under it. Atoms keep their numbers in the clean stack, but for added ones and the site's own H, which follow those, and z runs across the layers. Each near atom is given in one periodic image, so a bond may cross the cell's edge. An IAO charge is an atom's charge in our DFT code's intrinsic atomic orbitals.", "bonds_in_HSE06": {"broken": ["As9–H263", "In19–As31", "Al127–O196"], "formed": ["As31–H263"]}, "barrier_eV": {"HSE06": 0.92, "HISS": 1.04, "r²SCAN": 0.83, "RPBE": 0.76}, "reverse_barrier_eV": {"HSE06": 0.46, "HISS": 0.59, "r²SCAN": 0.41, "RPBE": 0.28}, "reaction_energy_eV": {"HSE06": 0.46, "HISS": 0.44, "r²SCAN": 0.43, "RPBE": 0.48}, "agreement_of_the_functionals": {"spread_of_the_barrier": "0.28 eV, or 30% of HSE06's barrier", "all_give_the_reaction_energy_one_sign": true}, "paths": {"HSE06": {"distance_along_it_angstrom": [0.0, 0.45, 1.03, 1.56, 2.04, 2.49, 2.93], "uncorrected_energy_eV": [0.0, 0.03, 0.32, 0.93, 0.64, 0.49, 0.47], "lengths_angstrom": {"As9–H263": [1.52, 1.52, 1.56, 2.09, 2.61, 2.95, 3.14], "In19–As31": [2.64, 2.65, 2.79, 2.96, 3.23, 3.51, 3.62], "In19–H263": [2.78, 2.62, 2.27, 2.13, 2.17, 2.16, 2.15], "As31–H263": [2.74, 2.62, 2.25, 1.78, 1.56, 1.53, 1.52], "Al127–O196": [2.23, 2.25, 2.29, 2.28, 2.29, 2.33, 2.54]}}, "r²SCAN": {"distance_along_it_angstrom": [0.0, 0.51, 0.96, 1.5, 1.93, 2.32, 2.75], "uncorrected_energy_eV": [0.0, 0.05, 0.28, 0.84, 0.62, 0.47, 0.44], "lengths_angstrom": {"As9–H263": [1.52, 1.52, 1.57, 2.1, 2.57, 2.87, 3.13], "In19–As31": [2.64, 2.66, 2.79, 2.96, 3.2, 3.45, 3.6], "In19–H263": [2.76, 2.54, 2.27, 2.13, 2.15, 2.15, 2.13], "As31–H263": [2.75, 2.57, 2.27, 1.77, 1.58, 1.54, 1.53]}}}, "hydrogen's_vibrations_in_r²SCAN": {"moving_atoms_with_all_others_held": ["H263"], "harmonic_modes_per_cm": {"start": [577, 612, 2161], "top": ["646i", 659, 916], "end": [451, 463, 2060]}, "zero_point_energy_to_add_eV": {"barrier": {"H": -0.11, "D": -0.078}, "reverse_barrier": {"H": -0.087, "D": -0.061}, "reaction_energy": {"H": -0.023, "D": -0.016}}}, "rates": {"about": "Estimates as (kT/h) exp(−barrier/kT), with any zero-point term above, and with no entropy or tunnelling. They are for atoms that already lie as at that end, so the supply of a reactant isn't in them. A barrier under 0.15 eV has none, nor has a path with no top between its ends, or an end that is held or that lies over a dip. The isotope ratio is from the harmonic partition functions of the modes above. An error of 0.1 eV is a factor of 18 at 125 °C, and of 6 at 400 °C.", "forward at 125 °C": {"log10_per_second": {"HSE06": 2.7, "HISS": 1.1, "r²SCAN": 3.8, "RPBE": 4.7}, "spread_in_decades": 3.6, "rate_over_that_with_D_for_every_moving_H": 2.8}, "forward at 400 °C": {"log10_per_second": {"HSE06": 7.1, "HISS": 6.2, "r²SCAN": 7.8, "RPBE": 8.3}, "spread_in_decades": 2.1, "rate_over_that_with_D_for_every_moving_H": 1.9}, "reverse at 125 °C": {"log10_per_second": {"HSE06": 8.2, "HISS": 6.6, "r²SCAN": 8.8, "RPBE": 10.5}, "spread_in_decades": 3.9, "rate_over_that_with_D_for_every_moving_H": 2.4}, "reverse at 400 °C": {"log10_per_second": {"HSE06": 10.4, "HISS": 9.4, "r²SCAN": 10.7, "RPBE": 11.7}, "spread_in_decades": 2.3, "rate_over_that_with_D_for_every_moving_H": 1.8}}, "electrons_in_HSE06": {"gap of In₀.₅Ga₀.₅As, eV": 0.52, "start": {"iao_charges": {"H263": 0.04, "As9": -0.12, "In19": 0.26, "As31": -0.18}}, "top": {"iao_charges": {"H263": 0.07, "As9": -0.27, "In19": 0.35, "As31": -0.17}}, "end": {"iao_charges": {"H263": -0.04, "As9": -0.25, "In19": 0.36, "As31": 0.01}}}, "ends_in_HSE06": {"start": [{"atom": "H263", "bonds_angstrom": {"As9": 1.518}}, {"atom": "As9", "bonds_angstrom": {"H263": 1.518, "Ga8": 2.475, "Ga10": 2.557, "In19": 2.667}, "bond_angles_degrees": [76.4, 77.6, 78.2, 113.0, 113.8, 119.3]}, {"atom": "In19", "bonds_angstrom": {"As16": 2.577, "As14": 2.579, "As31": 2.639, "As9": 2.667}, "bond_angles_degrees": [92.9, 109.4, 112.1, 113.4, 113.7, 113.7]}, {"atom": "As31", "bonds_angstrom": {"Ga34": 2.504, "Ga36": 2.51, "In46": 2.62, "In19": 2.639}, "bond_angles_degrees": [101.8, 109.6, 109.7, 111.5, 111.6, 112.2]}], "end": [{"atom": "H263", "bonds_angstrom": {"As31": 1.523}}, {"atom": "As9", "bonds_angstrom": {"Ga8": 2.419, "Ga10": 2.496, "In19": 2.545}, "bond_angles_degrees": [107.8, 108.5, 110.8]}, {"atom": "In19", "bonds_angstrom": {"As9": 2.545, "As16": 2.557, "As14": 2.563}, "bond_angles_degrees": [117.4, 118.6, 121.6]}, {"atom": "As31", "bonds_angstrom": {"H263": 1.523, "Ga34": 2.507, "Ga36": 2.512, "In46": 2.659}, "bond_angles_degrees": [99.0, 99.4, 109.4, 113.4, 113.9, 119.0]}]}, "near_atoms_in_HSE06_angstrom": {"start": {"H263": [0.8, -0.05, -0.63], "As31": [-0.16, 0.07, 1.94], "As9": [-0.02, -0.06, -1.9], "In19": [-1.92, 0.06, -0.03], "Ga8": [1.3, 2.02, -2.08], "Ga36": [1.24, -2.02, 1.93], "Ga10": [1.18, -2.32, -2.0], "Ga34": [1.24, 2.14, 1.92], "As22": [2.69, -2.09, -0.09], "As20": [2.73, 2.16, -0.1], "As16": [-3.35, -2.08, -0.12], "As14": [-3.3, 2.24, -0.1], "In46": [-1.72, 0.08, 4.04], "In13": [4.26, 0.03, -0.24], "O170": [2.45, 1.13, -3.65], "O121": [2.33, -2.23, -3.66], "Al152": [2.47, -0.56, -4.37], "As47": [2.61, -2.0, 3.98], "As45": [2.61, 2.14, 3.99], "O133": [0.82, -0.57, -5.17], "O228": [-1.96, 0.29, -4.85], "O119": [-0.21, 2.4, -4.87], "Al143": [-0.33, 0.76, -5.42], "Ga30": [-4.69, -2.03, 1.96], "Ga4": [-5.04, -2.03, -1.9], "Ga2": [-5.0, 2.23, -1.85], "As57": [-0.12, 0.08, 6.11], "O196": [-3.32, -0.57, -6.84], "Al127": [-2.25, 1.09, -7.87]}, "top, those over 0.1 Å from the start": {"H263": [0.0, 0.0, 0.0], "As31": [-0.02, 0.06, 1.78], "As9": [-0.16, -0.06, -2.08], "In19": [-2.1, 0.06, -0.32], "Ga8": [1.26, 1.9, -1.99], "Ga36": [1.34, -2.05, 1.92], "Ga10": [1.13, -2.2, -1.94], "Ga34": [1.34, 2.16, 1.91], "In46": [-1.7, 0.07, 3.92], "As57": [-0.09, 0.07, 6.0]}, "end, those over 0.1 Å from the start": {"H263": [-0.54, 0.07, 0.76], "As31": [0.13, 0.06, 2.13], "As9": [-0.2, -0.05, -2.36], "In19": [-2.12, 0.05, -0.7], "Ga8": [1.2, 1.89, -1.98], "Ga36": [1.39, -2.1, 1.96], "Ga10": [1.08, -2.16, -1.97], "Ga34": [1.39, 2.22, 1.96], "As47": [2.7, -2.03, 4.03], "As45": [2.69, 2.16, 4.05], "O228": [-2.05, 0.29, -4.96], "O196": [-3.4, -0.75, -6.87], "Al127": [-2.14, 1.2, -7.89]}}, "other_routes_in_r²SCAN": ["Its top lies 0.12 eV over the given one's."], "run_times": ["r²SCAN relaxation in our DFT code (262 atoms): 150 s on 16 vCPUs (AMD EPYC).", "r²SCAN single point with a search for lower states in our DFT code, 4 runs (262 atoms): 126 to 164 s each on 32 vCPUs (AMD EPYC).", "sketches of the reaction's routes from a model of springs: 4 s on 2 vCPUs (AMD EPYC).", "searches for saddles and their ends with a learned potential, and not DFT (262 atoms): 26 s on one shared H100.", "r²SCAN single point in our DFT code, 4 runs (262 atoms): 81 to 129 s each on 16 vCPUs (AMD EPYC, AMD EPYC 9755, Intel Xeon).", "r²SCAN relaxation of a reaction's end in our DFT code, 8 runs (262 atoms): 160 to 452 s each on 16 vCPUs (AMD EPYC, AMD EPYC 9755, Intel Xeon).", "r²SCAN elastic band in our DFT code, 2 runs (262 atoms): 530 to 644 s each on 32 vCPUs (AMD EPYC).", "HSE06 relaxation in our DFT code (262 atoms): 30 s on one H200.", "HSE06 single point with a search for lower states in our DFT code (262 atoms): 59 s on one H200.", "HSE06 relaxation of a reaction's end in our DFT code, 2 runs (262 atoms): 361 to 509 s each on 32 vCPUs (AMD EPYC, AMD EPYC 9755).", "HSE06 elastic band in our DFT code (262 atoms): 115 s on one H100.", "HSE06 single point with a search for lower states in our DFT code, 3 runs (262 atoms): 56 to 57 s each on one H100.", "HISS single point with a search for lower states in our DFT code, 4 runs (262 atoms): 70 to 85 s each on one H100.", "RPBE single point with a search for lower states in our DFT code, 4 runs (262 atoms): 104 to 272 s each on 32 vCPUs (AMD EPYC, Intel Xeon).", "r²SCAN displacements of hydrogen in our DFT code, 3 runs (262 atoms): 429 to 513 s each on 16 vCPUs (Intel Xeon, Intel Xeon 6975P-C)."]}